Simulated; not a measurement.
{"formula": "Y3CuGe2", "space_group": "Pnma", "property": "relaxed structure and formation energy", "method": {"name": "r²SCAN", "program": "dft", "known_error": "On alloys and other crystals with few anions or none in our tests, it missed measured formation enthalpies by 0.05 eV per atom and volumes by 1.5% on average. Its competing phases and elements may have used any of our builds. Put on one zero, their energies agreed within 0.13 meV per atom in nine of ten, but about one magnetic run in fifty ended in another state."}, "notes": ["A learned potential took the relaxation's first steps, and DFT finished it. No distortion of lower symmetry was looked for, except any that an order of spins or orbitals brings, so the crystal may be unstable against one.", "The hull is built from a list of measured and predicted phases of these elements, in the same method. Most of those were relaxed by a learned potential and then loosely by DFT, which in a few left the potential's cell as it was.", "In our tests the cohesive energies of 22 transition metals missed by 0.4 eV per atom on average, and a compound carries its elements' errors in proportion.", "The states at the Fermi level are averaged over about 0.1 eV.", "A label such as Y1 counts that element's sites, in the structure's order.", "The formation energy is relative to hcp Y (ferromagnetic in r²SCAN, unlike the real metal; the moments lower that metal by about 40 meV per Y atom), fcc Cu and diamond Ge.", "Our list of phases has no other structure of this formula, so none was compared."], "structure": {"cell": {"a": 11.349, "b": 4.187, "c": 11.515}, "sites": [["Y", "4c", 0.0607, 0.25, 0.1242], ["Y", "4c", 0.2117, 0.25, 0.8022], ["Y", "4c", 0.3773, 0.25, 0.0599], ["Cu", "4c", 0.133, 0.25, 0.3624], ["Ge", "4c", 0.3096, 0.25, 0.4943], ["Ge", "4c", 0.479, 0.25, 0.8158]], "relaxed_in": "r²SCAN", "before_relaxation": {"source": "a calculated one from the Alexandria database", "space_group": "Pnma", "cell": {"a": 11.4, "b": 4.219, "c": 11.485}, "sites": [["Y", "4c", 0.0591, 0.25, 0.124], ["Y", "4c", 0.2106, 0.25, 0.8036], ["Y", "4c", 0.3768, 0.25, 0.062], ["Cu", "4c", 0.1326, 0.25, 0.3646], ["Ge", "4c", 0.3103, 0.25, 0.4964], ["Ge", "4c", 0.4794, 0.25, 0.8156]]}}, "values": {"formation_energy_eV_per_atom": -0.825, "energy_above_hull_meV_per_atom": 11, "cohesive_energy_eV_per_atom": 4.83, "band_gap_eV": 0.0, "states_at_fermi_level_per_eV_per_atom": 0.54, "unenhanced_sommerfeld_coefficient_mJ_per_K2_per_mol_of_atoms": 1.27, "density_g_per_cm3": 5.77, "volume_Å3_per_atom": 22.8, "magnetic_order": "none", "dimensions_of_bonding": 3, "is_polar": false, "nearest_neighbours_Å": {"Cu–Ge": 2.51, "Y–Cu": 2.82, "Y–Ge": 2.96}, "neighbours": {"Y1": "1 Cu at 2.86 Å, 5 Ge (2 at 2.96, 2 at 3.07 and 1 at 3.16 Å) and 1 Y at 3.67 Å", "Y2": "2 Cu at 2.82 Å, 4 Ge (1 at 2.97, 1 at 3.04 and 2 at 3.06 Å) and 3 Y (1 at 3.51 and 2 at 3.63 Å)", "Y3": "5 Ge (2 at 3.02, 1 at 3.04 and 2 at 3.07 Å), 3 Cu (1 at 3.04 and 2 at 3.09 Å) and 6 Y at 3.51 to 3.75 Å", "Cu": "3 Ge (2 at 2.51 and 1 at 2.52 Å) and 6 Y at 2.82 to 3.09 Å", "Ge1": "1 Cu at 2.52 Å and 7 Y at 2.96 to 3.16 Å [1 more Y at 3.71 Å]", "Ge2": "2 Cu at 2.51 Å (113° apart) and 7 Y at 2.97 to 3.07 Å"}, "lowest_mixture_of_other_formulas": [{"formula": "Y4Ge3", "space_group": "I-43d", "share_of_atoms": 0.778, "formation_energy_eV_per_atom": -1.013, "structure_is_by_analogy": true}, {"formula": "YCu2", "space_group": "Imma", "share_of_atoms": 0.111, "formation_energy_eV_per_atom": -0.244, "structure_is_from": "the Materials Project"}, {"formula": "YCu5", "space_group": "P6/mmm", "share_of_atoms": 0.111, "formation_energy_eV_per_atom": -0.194, "structure_is_from": "the Materials Project"}], "energy_above_that_mixture_meV_per_atom": 11}, "notes_on_the_results": {"notes": ["The relaxed crystal is itself among the listed phases, one from Alexandria.", "No lower state came from starting with parallel or opposed spins."]}, "run_times": {"relaxation_and_ground_state": ["The learned potential PET-MAD, first guess at the structure, which DFT may not use (24 atoms): 9 s on 4 vCPUs (AMD EPYC).", "r²SCAN single point (24 atoms, 20 k-points, spin-polarised): 3.6 min on 4 vCPUs (Intel Xeon).", "r²SCAN single point, 15 runs: from 19 s (24 atoms, 72 k-points, light settings) to 3.8 min (24 atoms, 81 k-points, spin-polarised, light settings) on 16 vCPUs, summing to 15 min.", "r²SCAN relaxation (24 atoms, 84 k-points, 5 steps): 57 s on 16 vCPUs (Intel Xeon).", "r²SCAN single point with band energies (24 atoms, 90 k-points, bands at 94 k-points): 40 s on 16 vCPUs (Intel Xeon).", "Together these used 4.7 vCPU-hours."]}}